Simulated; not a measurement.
{"formula": "Cu2PtSn", "space_group": "Pmmn", "property": "Bader charges", "method": {"name": "r²SCAN, with Bader's analysis of the density", "program": "our DFT code", "known_error": "In our tests on over 100 crystals, our DFT code's and VASP's mean charges of an element differed by 0.01 e in the median, and by about 0.3 e at most, in perchlorates, where our DFT code's match a calculation with all the electrons."}, "notes": ["A Bader charge is not an oxidation state: in a salt it's usually smaller, and in an alloy it also counts how the atoms share the space.", "Our own script averages the atoms' charges, and gives any maximum of the density on a bond between two like atoms of a non-metal or metalloid to those atoms.", "Electrons between the atoms, as in an electride, count as an atom's unless the density has a maximum there.", "The values leave out spin–orbit coupling."], "values": {"mean_charges_e": {"Cu": 0.13, "Pt": -0.97, "Sn": 0.7}, "mean_basin_volumes_Å3": {"Cu": 11.8, "Pt": 19.8, "Sn": 15.9}}, "structure": {"origin_choice": 2, "cell": {"a": 4.409, "b": 5.509, "c": 4.887}, "sites": [["Cu", "4e", 0.25, 0.0018, 0.1453], ["Pt", "2a", 0.25, 0.25, 0.6694], ["Sn", "2b", 0.25, 0.75, 0.6593]], "relaxed_in": "r²SCAN", "starting_structure": "a calculated one from the Open Quantum Materials Database"}, "ground_state": {"method": "r²SCAN", "program": "our DFT code", "energy_above_hull_meV_per_atom": 117, "magnetic_order": "none"}, "run_times": {"this_property": ["Our DFT code, r²SCAN single point with Bader charges (8 atoms, 756 k-points): 56 s on 4 vCPUs (Intel Xeon)."]}}